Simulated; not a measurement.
{"formula": "Ra2Te3", "space_group": "P-1", "property": "refractive index and optical absorption", "method": {"name": "r²SCAN+rVV10 by independent particles, moved to HSE06's gap, without excitons, local fields, phonons or spin–orbit coupling", "program": "dft", "known_error": "In our tests on 54 crystals with direct gaps over 1.2 eV, it missed the refractive index measured below the gap by 3% on average, while Abbe numbers were about a quarter too high, and absorption near the edge was often only half the measured."}, "notes": ["Local fields, which are strong in a molecule or a molecular ion, would lower the index most along its bonds, and can halve the birefringence. If p, d or f levels of Te form a band edge, spin–orbit coupling mixes them, which can brighten a weak or forbidden transition, though not one that parity forbids, and can shrink the spread between polarisations.", "The onsets share the error of HSE06's gap. In our tests on 150 semiconductors to which it gave 1 to 4 eV, HSE06 missed the measured gap by 0.3 eV on average, and was up to about 1 eV too narrow in ionic ones.", "Coordinates of k are in the reciprocal axes of the conventional cell.", "The remaining notes are on the crystal's structure and ground state.", "The crystal's structure is within 0.1 Å of space group C2/m.", "Nearly all the compounds of Ra from which the hull is built are copies of like elements' compounds, so a missing competing phase is likelier than usual.", "Without spin–orbit coupling, a narrow gap in r²SCAN+rVV10 of a compound of Sb, Te, Hg or Tl can be too wide as well as too narrow."], "caution": "Some of these results are doubtful; see the notes after them.", "values": {"refractive_index_at_long_wavelengths": 2.72, "electronic_permittivity": 7.7, "refractive_index_at_589_nm": 3.82, "refractive_index_at_589_nm_by_polarisation": {"at 53° from a": 2.48, "at 29° from c": 2.51, "at 52° from b": 6.48}, "birefringence_at_long_wavelengths": 1.2, "birefringence_at_589_nm": 4.001, "abbe_number": null, "onset_of_direct_absorption_at_1_per_μm_eV": 1.95, "onset_above_band_gap_eV": 0.35, "onset_of_direct_absorption_at_10_per_μm_eV": 2.17, "direct_absorption_at_589_nm_per_μm": 3.4, "efficiency_of_an_ideal_solar_cell_0.5_μm_thick_by_direct_absorption_percent": 20.6}, "structure": {"cell": {"a": 5.666, "b": 5.701, "c": 7.312, "alpha": 81.29, "beta": 80.99, "gamma": 73.08}, "sites": [["Ra", "2i", 0.3169, 0.3142, 0.2289], ["Te", "1a", 0, 0, 0], ["Te", "2i", 0.2987, 0.2991, 0.7204]], "relaxed_in": "r²SCAN+rVV10", "starting_structure": "a guess, made by putting other elements into another crystal's structure, with its cell estimated from like compounds, by learned potentials and a fit to DFT's volumes"}, "ground_state": {"method": "r²SCAN+rVV10", "program": "dft", "energy_above_hull_meV_per_atom": 65, "magnetic_order": "none"}, "notes_on_the_results": {"notes": ["Every transition is moved up by 0.40 eV, which makes the least direct gap 1.69 eV, as in HSE06. The band gap in HSE06 is 1.61 eV, and without phonons nothing is absorbed between the two.", "The transition across r²SCAN+rVV10's least direct gap, at the zone-boundary point k = (0.5, 0, 0), is forbidden or nearly so: its Kane energy 2|p|²/m is under 0.01 eV. The first transition at that point whose mean Kane energy is 1 eV or more lies 0.48 eV higher.", "Some polarisation reaches 1 per μm at 1.83 eV, and at 2.78 eV all of them do, a spread of 0.95 eV. The first polarisation lies at 45° from b and the last at 53° from b, 89° apart.", "Up to 9 eV, the mean ε₂, smoothed by 0.1 eV, has peaks of 14 at 2.4 eV and 7.5 at 5.7 eV.", "Light of 589 nm lies above the direct gap, so the index there is the real part of a complex one, which we haven't tested and which can change fast with the wavelength. The mean index doesn't rise from 656 nm to 486, where it is 3.32 and 3.02, so it has no Abbe number.", "The mean indices, the absorption, its onsets and the efficiency are from n and k averaged over the three principal polarisations, whose permittivities are the eigenvalues of the complex tensor. The electronic permittivity is the mean of those eigenvalues in the static limit, and so needn't be the mean index squared. At 589 nm the three polarisations have indices of 2.48, 2.51 and 6.48, and coefficients 4πk/λ of 0.26, 0.65 and 9.2 per μm. The onsets that are given for single polarisations are for linear ones, which needn't be these. Where the polarisations differ much, a real film or powder can be far from their mean, depending on its grains' size and orientation.", "Sunlight (AM1.5G) offers 25.3 mA/cm² above the band gap of 1.61 eV, of which a film 500 nm thick on a mirror, with no reflection at its front, absorbs 17.2 by direct transitions. With only the radiative loss of a perfect absorber with that gap, a film's efficiency would be 20.6%.", "Spin–orbit coupling, which is left out, narrows the least direct gap by 0.06 eV, and may move the onsets by as much."]}, "run_times": {"this_property": ["HSE06 single point with band energies (5 atoms, 80 k-points, bands at 5 k-points): 71 s on 16 vCPUs (Intel Xeon).", "r²SCAN+rVV10 single point with independent-particle optics, 2 runs (5 atoms, 80 k-points): 49 s (1 k-point for the optics, 20 empty bands) and 13 min (47 empty bands, k·p interpolation between the k-points) on 4 vCPUs (Intel Xeon).", "Together these used 76 vCPU-minutes."]}}